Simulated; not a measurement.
{"material": "amorphous In₇₉Mg₂₁ oxide", "nominal_atomic_percent": {"In": 32.99, "Mg": 8.77, "O": 58.25}, "how_its_cells_were_made": "The learned potential PET-MAD-S 1.6 cooled 6 melts of about 102 atoms (starting temperature 3300 to 3700 K) at 73 to 230 K/ps, with its pressure corrected to DFT's, to 45% of their starting temperature, and then to 300 K in a few ps. VASP, in r²SCAN+rVV10 without spin, then relaxed each glass's atoms and volume at 0 K. Springs kept the hot anions from pairing. So fast a quench leaves more disorder than a real glass has, and the composition may really crystallise or unmix.", "remarks": ["Some of these results are doubtful; see the notes after them."], "cell": "Number 2 of 5. One cell's values scatter about the glass's.", "atoms_in_the_cell": {"In": 34, "Mg": 9, "O": 60}, "structure": {"method": "A learned potential's quench, last relaxed in r²SCAN+rVV10 by our DFT code.", "cubic_cell_side_angstrom": 11.056, "positions_angstrom": {"In": [[9.61, 2.29, 3.99], [1.78, 0.72, 4.38], [4.58, 10.97, 6.75], [7.25, 8.24, 2.65], [10.45, 7.9, 0.92], [4.09, 3.45, 5.55], [5.27, 2.61, 8.51], [6.26, 10.76, 1.15], [9.74, 8.42, 8.93], [1.85, 9.49, 6.54], [8.07, 3.02, 6.54], [7.46, 2.59, 0.64], [4.98, 4.65, 0.01], [10.84, 5.29, 10.08], [0.57, 10.83, 9.64], [1.15, 4.21, 4.55], [1.95, 5.72, 1.45], [2.33, 8.06, 9.55], [3.82, 10.67, 9.84], [7.66, 8.81, 6.37], [2.24, 5.02, 8.13], [1.62, 7.53, 3.97], [6.69, 5.58, 6.21], [4.57, 5.63, 3.36], [2.15, 2.73, 10.56], [4.08, 1.88, 2.22], [7.71, 0.18, 8.95], [9.91, 9.65, 4.04], [9.66, 0.05, 1.14], [9.47, 5.96, 3.55], [10.08, 5.97, 6.79], [6.15, 7.9, 9.57], [7.03, 0.15, 4.18], [9.91, 2.4, 9.29]], "Mg": [[1.93, 2.06, 7.49], [10.51, 3.14, 1.24], [1.91, 10.0, 1.67], [10.28, 0.6, 6.4], [4.24, 7.19, 6.69], [4.51, 8.02, 1.29], [6.83, 3.48, 3.32], [4.24, 9.12, 4.04], [7.96, 5.69, 0.28]], "O": [[4.01, 6.09, 1.21], [8.33, 10.26, 2.64], [8.74, 10.57, 5.65], [5.71, 10.04, 3.05], [2.39, 0.66, 2.38], [6.01, 3.56, 6.77], [10.59, 3.96, 3.14], [7.86, 0.56, 11.01], [10.76, 0.6, 4.14], [3.45, 9.67, 7.95], [7.58, 2.11, 4.65], [5.59, 0.43, 8.63], [10.99, 9.66, 2.08], [10.05, 2.6, 6.06], [3.58, 3.88, 9.3], [6.9, 4.42, 1.52], [8.67, 6.86, 1.8], [4.48, 0.49, 0.5], [3.43, 3.41, 0.99], [9.39, 7.87, 7.02], [2.5, 2.66, 4.22], [4.92, 3.59, 3.61], [0.7, 3.33, 8.9], [5.4, 7.47, 3.23], [3.07, 8.03, 5.44], [2.29, 1.09, 9.28], [9.42, 6.81, 10.3], [5.97, 2.97, 10.36], [3.38, 10.64, 5.06], [4.3, 8.56, 10.34], [0.56, 9.0, 4.97], [0.42, 6.05, 8.27], [9.95, 0.41, 8.43], [9.26, 3.89, 10.79], [0.27, 6.76, 2.47], [2.12, 3.9, 6.45], [6.47, 8.69, 0.69], [8.4, 4.96, 7.31], [0.01, 5.93, 5.03], [6.08, 10.03, 5.72], [1.18, 0.51, 6.54], [0.73, 9.03, 8.39], [6.37, 6.01, 10.22], [6.18, 7.4, 7.17], [3.9, 1.9, 6.99], [9.1, 1.98, 1.96], [2.93, 8.56, 2.52], [2.0, 9.82, 10.78], [10.95, 1.43, 11.01], [7.96, 2.19, 8.46], [3.3, 6.73, 8.3], [2.45, 5.56, 3.52], [7.81, 4.91, 4.47], [10.04, 9.59, 10.65], [0.89, 4.21, 0.48], [1.15, 6.9, 10.9], [8.5, 7.95, 4.37], [4.66, 5.57, 5.56], [7.64, 9.19, 8.69], [6.25, 1.62, 2.29]]}}, "density": {"method": "The volume that VASP's r²SCAN+rVV10 gave after the learned potential's quench.", "known_error": "It was 4% from the measured density (root mean square) in 45 oxide glasses and dense films.", "g_per_cm3": 6.25}, "thermal_conductivity": {"method": "Calculated by the harmonic theory of Allen and Feldman, in r²SCAN+rVV10 without spin, by our plane-wave PAW DFT code. That relaxed the cell's atoms again at its volume, to 0.003 eV/Å, and found its force constants by perturbation theory, at 500 eV and Γ. They were interpolated to 4×4×4 wavevectors, with the long-ranged forces of the Born charges. A mode's diffusivity sums its couplings to the others by the heat flux, and we gave that sum's delta function a Gaussian's standard deviation of 1 meV, which is four spacings of the lower half of the modes. The modes have Bose–Einstein statistics, and the structure is frozen at every temperature. Anharmonicity, the long free paths of sound waves, any electrons' heat and a film's interfaces are left out.", "known_error": "It usually reads low, and it failed its check on films. For about 55 bulk oxide glasses at room temperature, it gave a median 0.8 of the measured value, and 0.65 to 1.1 for eight in ten. About a quarter of those were measured as diffusivities, which we multiplied by our own heat capacities. For 19 oxide and nitride films the median was 0.8 too, but that range was 0.5 to 1.6, and it predicted the changes between one laboratory's films no better than assuming none. In–Zn and In–Ga–Zn oxides read 0.45 to 0.75, and no oxide of Hf or Zr could be checked. Other temperatures are nearly unchecked, and the cold values can be much lower still, as Si₃N₄'s was at 100 K.", "at_300_k_w_per_m_k": 0.764, "along_x_y_and_z_at_300_k_w_per_m_k": [0.775, 0.786, 0.731], "by_temperature_w_per_m_k": {"100 K": 0.412, "150 K": 0.552, "200 K": 0.651, "250 K": 0.718, "300 K": 0.764, "400 K": 0.818, "500 K": 0.847, "600 K": 0.864}}, "dielectric_response": {"method": "Perturbation theory in r²SCAN+rVV10 by our DFT code, on a shifted 2×2×2 mesh, with the ions' part from the harmonic modes at Γ. One soft mode can dominate that part in a cell.", "known_error": "These weren't themselves checked against measurements. In 356 oxide cells both constants were a median 2% above those of a method in VASP, whose static constant erred by about 25% against measured oxides. That one was 1.6 to 1.8 times too high for five of nine films with much La or Zr, and only 0.4 to 0.6 of the four highest measured constants, those of Nb₂O₅, SrTa₂O₆, LaLuO₃ and a bismuth borate.", "electronic_dielectric_constant": 4.26, "static_dielectric_constant": 14.5, "mean_born_charges_e": {"In": 3.18, "Mg": 2.04, "O": -2.11}}, "notes_on_the_results": {"remarks": ["1 of the 6 melts showed Bragg peaks at first, and ended amorphous only when cooled again, faster.", "1 of the 6 melts ended with crystallites or stacked layers, and is left out."]}, "run_times": ["r²SCAN+rVV10 relaxation, perturbation theory with a field and Allen–Feldman sums in our DFT code (103 atoms): 745 s on 16 vCPUs (AMD EPYC)."]}